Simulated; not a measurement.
{"film": "amorphous In–Ga–Zn oxide (In:Ga:Zn = 5:1:3)", "defect": "an added O₂ molecule", "series": "O₂ molecules in amorphous In–Ga–Zn oxide (In:Ga:Zn = 5:1:3), from site to site", "method": "Plane-wave PAW DFT in our DFT code, at the one k-point (¼, ¼, ¼) and at the film's own fixed lattice. r²SCAN found the structures, with the middle of a smooth cutoff at 330 eV in the searches and then at 540 eV. HSE06, DD-PBE0 and HISS are single points at those structures, at 510 eV. DD-PBE0 has 1/ε∞ = 0.255 of exact exchange, by the film's calculated ε∞, and HISS is a double range-separated hybrid. An even number of electrons was relaxed without spin, and then tested for a lower magnetic state in r²SCAN, but not in the hybrids. \"HSE06, relaxed\" is no single point, but has each structure converged again in HSE06. At each charge DFT relaxed starting structures about the site. Where a first round of those gave a form of the wanted sort, with an even number of electrons, a learned potential proposed more. The lowest form of that sort was taken, which needn't be the lowest in the cell. Where hops were searched, it then settled, step by step, into any lower minimum that it reaches with its charge kept, either over less than 0.2 eV or, if that minimum is no hop away, by a way no higher than its lowest hop. The film wasn't annealed about it. The two added O stay bonded: as a molecule at 0, a superoxide at −1 and a peroxide at −2. Unlike other even forms, the molecule was relaxed with spin, as a triplet, and has to keep at least 1.4 of its spin of 2 on its own atoms. Two separate added O may lie lower, and so may the charge −4, as two oxide ions. The first starts lay within about 3.5 Å of the chosen O, and were followed wherever they relaxed to. No dispersion correction was added, which would lower a molecule's energy in the film. Its turning and rattling are treated as harmonic vibrations, which is crude in a wide void. A formation energy has the Fermi level at the same method's conduction edge, counts O from ½O₂ at rest, and has Kumagai and Oba's correction for a charge's images. A level (q/q′) is the Fermi level at which those charges' lowest forms tie. Unless they say otherwise, levels are counted from the same method's conduction edge in the perfect cell, with its atoms at rest, so a positive one is in the band. The valence edge is that cell's highest filled level, and a level under it means that the holes would rather be in the band. Two charges' forms may lie at different places, and what is calculated from both then includes the energy of that move. The edges are from a 2×2×2 mesh through Γ. Electrons that spread over more than a quarter of the atoms are the band's, and give no value. Atoms' charges and spins, lengths and harmonic wavenumbers are r²SCAN's, the last with all but the defect's own atoms held. A free energy adds the ideal gases, those atoms' modes and an O₂'s spin states, less the chosen O's three modes for each O of the film that those atoms include or replace, and no other change in the film's vibrations or edges. To see whether the glass itself had relaxed, each of r²SCAN's forms was undone and relaxed, which can miss a gain. A form one hop away wasn't, and may include one. It's the end of a hop that was recorded, and others may end lower. In, Ga and Zn count as bonded to O, F or N within 2.65, 2.35 and 2.5 Å, and to Cl within 0.35 more. Two anions are bonded within 2.1 Å, or 2.3 with Cl. A metal's count of O leaves out an added O₂. Its bond to O is broken or made if it passes that length by 0.15 Å on both sides. Coordinates are in Å from the middle of the defect's anions, or from the O that has most of a lone hole, as are a form's distances to the chosen site and to other forms. The film's change leaves out any atom that is added or taken out, with its bonds.", "film's_making": "The film is modelled by 6 cubic, periodic and stoichiometric cells of 168 atoms, with no surface and no hydrogen of their own. A learned potential cooled each from a melt, at 10 K/ps from 1,900 to 700 K, at no pressure. 2 more of this film's cells were dropped for beginning to crystallise. r²SCAN relaxed the cells to zero pressure, though a cube keeps a shear stress of about 1 GPa, and aged them: it put a vacancy (neutral, and +2) or a proton at each O, or a hydride beside each metal atom, relaxed, undid that and relaxed again, and kept any form that was over 0.04 eV lower with no O–O or metal–metal bond. A wider search can still find lower ones. A sputtered or ALD film isn't made so, and its structure may differ.", "known_errors": "At 30 sites of ten such defects in three compositions, r²SCAN's search was repeated with up to twice the starts and other random shakes. Of their 55 forms, 51 kept their energy within 0.05 eV. The other four differed by 0.3 to 0.5 eV (20 to 35% of r²SCAN's mean gap), two each way, so a search can miss a lower form. In cells four times as large, relaxed again in r²SCAN at the lower cutoff and with no new search, 55 formation energies moved by 0.13 eV, and 39 levels by 0.12 (root mean squares; both about 9% of that gap). Those of charged added O, of two holes and of two trapped electrons moved by up to 0.5. At the same structures, 16 r²SCAN levels differed in VASP by 0.04 eV, and 47 formation energies by 0.08 (root mean squares; 3 and 6% of that gap). From each method's conduction edge, 27 two-electron levels of added O, and of N, F or Cl in an O's place, lay on average 0.60 eV higher in r²SCAN than in the RPA with G₀W₀'s edge, and 0.42 higher in HSE06 (20 and 14% of G₀W₀'s gap). DD-PBE0's and HISS's differed from the RPA's by 2 and 4% of it (root mean squares).", "lab_check": "No energy or level of this defect in an amorphous film was compared with a measurement, so those and their trends with composition are unchecked. We found no sound measured energy of a peroxide of In, Ga or Zn. In crystals, the enthalpies of making Li₂O₂, SrO₂ and BaO₂ from their metals' oxides and O₂ were compared with measured ones, at 298 K and with r²SCAN's harmonic modes. HSE06's were too high by 0.29 eV for each added O (a root mean square; 49% of their size), which misses our bar of 0.2 eV, DD-PBE0's by 49%, HISS's by 41% and r²SCAN's by 27%. HSE06's changes between metals were off by 17% of the measured changes, within our bar of 50%. HSE06's gap of amorphous InGaZnO₄ is 21% under measured ones, and DD-PBE0's and HISS's are 8 to 9% over.", "cell": {"atoms": "In40 Ga8 Zn24 O96", "side_Å": 12.89, "film's_density_g/cm³": 6.31}, "site": "cell 6, site 152, an O that was chosen beside its cell's widest void", "cell's_gap_eV": {"r²SCAN": 1.07, "HSE06": 2.14, "DD-PBE0": 2.88, "HISS": 3.07, "HSE06, relaxed": 2.16}, "calculated_static_permittivity_in_the_correction": 14.3, "charges": [{"charge": "0", "starting_structures": "22, of which 5 shared their charge with a band, or had another spin on the molecule", "it_is": "a triplet O₂ molecule", "bonds": ["O–O at 1.247 Å"], "its_anions": [{"atom": "O", "its_metals_(and_how_many_O_each_has)": "Zn at 2.18 Å (5 O), Zn at 2.28 Å (4 O)", "Bader_charge_e": -0.23, "spin": 0.72}, {"atom": "O", "its_metals_(and_how_many_O_each_has)": "In at 2.60 Å (5 O)", "Bader_charge_e": -0.15, "spin": 0.76}], "from_the_chosen_site_Å": 2.61, "film's_change": {"furthest_move": "O by 0.23 Å"}, "its_own_atoms'_wavenumbers_cm⁻¹": [1285, 316, 248, 204, 182, 151], "formation_energy_eV": {"r²SCAN": 0.84, "HSE06": 1.64, "DD-PBE0": 1.64, "HISS": 1.69, "HSE06, relaxed": 1.52}, "to_add_for_a_free_energy_eV": {"against": "0.2 bar of O₂", "100 °C": 0.67, "250 °C": 0.93}}, {"charge": "−1", "starting_structures": "14, of which 1 shared their charge with a band, or had another spin on the molecule", "it_is": "a superoxide ion", "bonds": ["O–O at 1.333 Å"], "its_anions": [{"atom": "O", "its_metals_(and_how_many_O_each_has)": "Zn at 2.09 Å (5 O), Zn at 2.16 Å (4 O)", "Bader_charge_e": -0.47, "spin": 0.4}, {"atom": "O", "its_metals_(and_how_many_O_each_has)": "In at 2.47 Å (5 O)", "Bader_charge_e": -0.38, "spin": 0.48}], "from_the_chosen_site_Å": 2.64, "film's_change": {"furthest_move": "O by 0.31 Å"}, "its_own_atoms'_wavenumbers_cm⁻¹": [1132, 436, 291, 242, 218, 197], "highest_filled_Kohn–Sham_level,_where_it's_over_the_valence_edge_and_lies_at_the_defect,_from_the_conduction_edge_eV": {"r²SCAN": -0.58, "HSE06": -1.77, "DD-PBE0": -2.52, "HISS": -2.78, "HSE06, relaxed": -1.68}, "formation_energy_eV": {"r²SCAN": 0.18, "HSE06": 0.49, "DD-PBE0": 0.15, "HISS": -0.06, "HSE06, relaxed": 0.44}, "of_which_the_images'_correction_in_r²SCAN_eV": 0.08, "to_add_for_a_free_energy_eV": {"against": "0.2 bar of O₂", "100 °C": 0.72}}, {"charge": "−2", "starting_structures": "39", "it_is": "a peroxide ion", "bonds": ["O–O at 1.482 Å"], "its_anions": [{"atom": "O", "its_metals_(and_how_many_O_each_has)": "In at 2.21 Å (5 O), In at 2.48 Å (6 O)", "Bader_charge_e": -0.68}, {"atom": "O", "its_metals_(and_how_many_O_each_has)": "Zn at 2.12 Å (5 O), Zn at 2.12 Å (4 O), In at 2.37 Å (5 O)", "Bader_charge_e": -0.74}], "from_the_chosen_site_Å": 2.69, "film's_change": {"furthest_move": "O by 0.78 Å", "move_over_0.5_Å": "1 O and 1 In", "bonds_broken": "1 In–O", "bonds_made": "2 In–O and 1 Ga–O"}, "its_own_atoms'_wavenumbers_cm⁻¹": [852, 466, 367, 305, 279, 224], "highest_filled_Kohn–Sham_level,_where_it's_over_the_valence_edge_and_lies_at_the_defect,_from_the_conduction_edge_eV": {"r²SCAN": -0.33, "HSE06": -1.4, "DD-PBE0": -2.14, "HISS": -2.39, "HSE06, relaxed": -1.39}, "formation_energy_eV": {"r²SCAN": 0.11, "HSE06": 0.29, "DD-PBE0": -0.37, "HISS": -0.63, "HSE06, relaxed": 0.13}, "of_which_the_images'_correction_in_r²SCAN_eV": 0.32, "to_add_for_a_free_energy_eV": {"against": "0.2 bar of O₂", "100 °C": 0.75}}], "between_the_charges'_forms_in_r²SCAN_Å": {"0 and −1": 0.0, "0 and −2": 0.2, "−1 and −2": 0.2}, "levels_from_the_conduction_edge_eV": {"(0/−2)": {"r²SCAN": -0.37, "HSE06": -0.67, "DD-PBE0": -1.0, "HISS": -1.16, "HSE06, relaxed": -0.69}, "(0/−1)": {"r²SCAN": -0.66, "HSE06": -1.14, "DD-PBE0": -1.49, "HISS": -1.75, "HSE06, relaxed": -1.08}, "(−1/−2)": {"r²SCAN": -0.08, "HSE06": -0.2, "DD-PBE0": -0.52, "HISS": -0.58, "HSE06, relaxed": -0.31}}, "correlation_energy_U,_the_second_electron's_level_less_the_first's_eV": {"r²SCAN": 0.58, "HSE06": 0.94, "DD-PBE0": 0.96, "HISS": 1.18, "HSE06, relaxed": 0.77}, "stablest_of_these_charges_at_the_conduction_edge,_before_any_hop": {"r²SCAN": "−2", "HSE06": "−2", "DD-PBE0": "−2", "HISS": "−2", "HSE06, relaxed": "−2"}, "those_methods_agree_on_it": true, "note_on_the_runs": "A run of rough relaxations has up to four, with the time of all and the steps of the longest.", "run_times": ["rough r²SCAN relaxations of a search, in our DFT code, 8 runs (168 to 170 atoms): 57 to 3,015 s each on 8 vCPUs (AMD EPYC, AMD EPYC 9755, Intel Xeon).", "rough r²SCAN relaxations of a search, in our DFT code, 27 runs (168 to 170 atoms): 61 to 1,699 s each on 4 vCPUs (AMD EPYC, Intel Xeon).", "relaxations with a learned potential, and not DFT (170 atoms): 7 s on one shared H100.", "r²SCAN relaxation and single point, in our DFT code (170 atoms): 421 s on 16 vCPUs (AMD EPYC).", "single points in HSE06, DD-PBE0, HISS, with the search for lower states, in our DFT code, 3 runs (170 atoms): 50 to 281 s each on one H100.", "HSE06 relaxation and single point, in our DFT code, 3 runs (170 atoms): 26 to 87 s each on one H100.", "r²SCAN force constants by finite differences, in our DFT code, 4 runs (168 to 170 atoms): 363 to 1,145 s each on 8 vCPUs (AMD EPYC 9755, Intel Xeon).", "r²SCAN relaxation and single point, in our DFT code, 3 runs (168 to 170 atoms): 324 to 597 s each on 8 vCPUs (AMD EPYC, AMD EPYC 9755, Intel Xeon).", "the molecule O₂ in each method, in our DFT code (2 atoms): 43 s on one H200.", "single points in HSE06, DD-PBE0, HISS, with the search for lower states, in our DFT code (168 atoms): 61 s on one H200.", "HSE06 relaxation and single point, in our DFT code (168 atoms): 23 s on one H200.", "single points in r²SCAN, HSE06, DD-PBE0, HISS, with the search for lower states, in our DFT code (168 atoms): 125 s on one H200.", "single points in HSE06, with the search for lower states, in our DFT code (168 atoms): 42 s on one H200."]}